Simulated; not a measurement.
{"material": "CuZn(110) on Mo₂N(100) (anti-anatase structure)", "family": "metal films on conducting carbides and nitrides", "design": {"metal": "CuZn(110)", "substrate": "Mo2N(100)"}, "interface": "CuZn(110) on Mo₂N(100) (anti-anatase structure)", "metal_structure": "caesium chloride", "model": "A clean film on a clean face, at 0 K. It is strained to a common cell with at least six of its atoms to a layer, and never to a smaller one or a multiple of that, even where the two lattices match, so it usually meets the face at many different sites. The work of adhesion is the work to part them, or twice the metal's surface energy if that is less. The contact angle follows from it by the Young–Dupré equation.", "method": "r²SCAN+rVV10 with PAW at 450 eV, in the DFT code. The learned potential PET-MAD searched for the face's reconstruction and the film's placing, and DFT relaxed the lowest that it found, with the ceramic's lower half held and the film's outer layers rigid. There is no dipole correction. Each material's crystal and surface energy, and an insulator's band edges, were calculated once beforehand, and aren't among this design's timed runs.", "check_against_measurements": {"summary": "The work of adhesion was compared with published wetting, mostly read at second hand (Samsonov 1980, Xiao 1996, Nicholas 1998, Frage 2002, and others). Nearly all is of liquid drops, whose works were divided by 0.78, the median ratio of the liquids' measured tensions to the calculated surface energies. Only six pairs on these crystals were scored, too few for a verdict. Changes between Ag, Cu, Co and Ni on TiN were 0.89 J/m² off, against 1.68 for predicting none. The one change of substrate was 2.7 J/m² off, against a single doubtful angle for Co on ZrN, so the least change is supported only for a change of metal. On TiN and TiC, Ag, Cu, Co and Sn came out 0.5 to 1.2 J/m² too high. Pairs that reacted in the laboratory or were disputed were left out, though some are allowed here, such as Co on TiC. The angle was not scored, and the height is unchecked. Those six are all on the rock salt structure. Two that were found later, Cu on Mo₂C and Ag on Ti₂SnC, were missed by 0.1 and 0.2 J/m². The second was calculated to wet fully, so its value is just twice silver's surface energy. The other structures are unchecked, as are films of Sb, Bi and compounds.", "properties": {"work of adhesion": {"bar": "missed, with an error in a change of 1.30 J/m² where at most 0.45 was allowed, on 4 independent changes where 8 were needed", "least_change_taken_as_resolved": "1.5 J/m²"}}}, "known_limit": "The work to part is the strained film's, while the metal's surface energy is the unstrained one. The contact angle, the cap on the work of adhesion and any interface energy therefore mix the two, and may be biased where the strain changes the film's area by over 5%, as it does in this cell. The size of that bias wasn't calculated.", "warnings": ["The film is perfectly ordered, and none of its elements is let gather at a face. Its contact angle is only formal."], "work_of_adhesion_J_per_m2": 2.78, "work_to_part_J_per_m2": 2.78, "work_to_part_before_sides_relax_J_per_m2": 3.43, "work_to_part_by_PET_MAD_J_per_m2": 2.21, "given_back_as_sides_relax_J_per_m2": {"film": 0.3, "ceramic": 0.34}, "contact_angle_degrees": 44, "metal_surface_energy_J_per_m2": 1.61, "ceramic_surface_energy_mean_of_both_faces_J_per_m2": 2.39, "first_layer_above_highest_ceramic_atom_angstrom": 2.28, "first_layer_to_nearest_ceramic_atom": {"Cu–Mo": {"least_angstrom": 2.64, "mean_angstrom": 2.76, "film_atoms": 6, "film_atoms_near_the_least": 5, "near_means_within_angstrom": 0.35}, "Cu–N": {"least_angstrom": 2.17, "mean_angstrom": 3.1, "film_atoms": 6, "film_atoms_near_the_least": 1, "near_means_within_angstrom": 0.35}, "Zn–Mo": {"least_angstrom": 2.64, "mean_angstrom": 2.73, "film_atoms": 6, "film_atoms_near_the_least": 6, "near_means_within_angstrom": 0.35}, "Zn–N": {"least_angstrom": 2.58, "mean_angstrom": 3.06, "film_atoms": 6, "film_atoms_near_the_least": 2, "near_means_within_angstrom": 0.35}}, "in_the_top_angstrom_of_a_cell_of_the_bare_face": "2 N and 4 Mo", "area_angstrom2": 67.1, "film_principal_strains": [-0.0256, -0.0385], "angle_as_laid_between_film_shortest_in_plane_bond_and_face_shortest_repeat_degrees": 54.4, "k_mesh": [3, 3, 1], "crystals": ["Mo₂N is indexed in I41/amd, with a = 4.248 Å, c = 7.903 Å, as DFT relaxed it. It started from the Crystallography Open Database's entry 1541975, which PET-MAD relaxed first.", "CuZn is indexed in Pm-3m, with a = 2.906 Å, as DFT relaxed it. It started from the Crystallography Open Database's entry 9008814, which PET-MAD relaxed first."], "structure_relaxed_by_PET_MAD": {"cell_angstrom": [[0.0, 7.903, 0.0], [-8.495, 0.0, 0.0], [0.0, 0.0, 26.305]], "elements": ["Mo", "Mo", "Mo", "Mo", "Mo", "Mo", "Mo", "Mo", "N", "N", "N", "N", "Mo", "Mo", "Mo", "Mo", "Mo", "Mo", "Mo", "Mo", "N", "N", "N", "N", "Mo", "Mo", "Mo", "Mo", "Mo", "Mo", "Mo", "Mo", "N", "N", "N", "N", "Mo", "Mo", "Mo", "Mo", "Mo", "Mo", "Mo", "Mo", "N", "N", "N", "N", "Zn", "Zn", "Zn", "Zn", "Zn", "Zn", "Cu", "Cu", "Cu", "Cu", "Cu", "Cu", "Zn", "Zn", "Zn", "Zn", "Zn", "Zn", "Cu", "Cu", "Cu", "Cu", "Cu", "Cu", "Zn", "Zn", "Zn", "Zn", "Zn", "Zn", "Cu", "Cu", "Cu", "Cu", "Cu", "Cu", "Zn", "Zn", "Zn", "Zn", "Zn", "Zn", "Cu", "Cu", "Cu", "Cu", "Cu", "Cu"], "positions_angstrom": [[-2.122, 0.014, 5.732], [-6.37, 0.014, 5.732], [-2.123, 4.14, 5.71], [-6.371, 4.14, 5.71], [-4.248, 1.969, 5.732], [-8.495, 1.969, 5.732], [-4.247, 5.746, 5.711], [-8.494, 5.746, 5.711], [-2.124, 2.104, 5.5], [-6.372, 2.104, 5.5], [-4.247, 7.781, 5.5], [-8.495, 7.781, 5.5], [-4.248, 3.841, 7.729], [0.0, 3.841, 7.729], [-4.248, 0.11, 7.729], [0.0, 0.11, 7.729], [-2.124, 6.038, 7.729], [-6.372, 6.038, 7.729], [-2.124, 1.866, 7.729], [-6.372, 1.866, 7.729], [-4.248, 5.928, 7.729], [0.0, 5.928, 7.729], [-2.124, 3.952, 7.729], [-6.372, 3.952, 7.729], [-2.15, 7.717, 9.902], [-6.345, 7.714, 9.9], [-2.133, 4.026, 9.964], [-6.359, 4.023, 9.962], [-4.245, 2.145, 9.952], [0.003, 2.168, 9.861], [-4.246, 5.804, 9.95], [0.0, 5.867, 9.956], [-2.123, 1.91, 9.849], [-6.371, 1.906, 9.85], [-4.251, 0.035, 9.931], [-0.002, 0.072, 9.829], [-4.247, 3.836, 11.968], [-8.495, 3.813, 11.969], [-4.24, 0.325, 12.151], [-8.498, 0.043, 11.883], [-2.165, 6.09, 11.963], [-6.334, 6.089, 11.962], [-2.038, 1.936, 11.947], [-6.46, 1.939, 11.946], [-4.251, 6.065, 11.982], [-0.004, 5.883, 12.042], [-2.131, 4.005, 12.018], [-6.361, 4.006, 12.016], [-4.256, 7.733, 14.736], [-4.255, 11.964, 14.689], [-6.742, 7.932, 13.927], [-7.135, 11.719, 14.466], [-10.254, 7.933, 13.933], [-9.872, 11.716, 14.457], [-3.034, 9.891, 14.429], [-2.662, 5.866, 14.726], [-5.479, 9.892, 14.438], [-5.846, 5.868, 14.73], [-8.496, 9.736, 13.928], [-8.496, 5.951, 14.173], [-4.254, 9.846, 16.658], [-4.252, 5.849, 16.685], [-7.152, 9.756, 16.492], [-7.209, 5.942, 16.688], [-9.85, 9.758, 16.48], [-9.795, 5.943, 16.686], [-2.792, 7.845, 16.682], [-2.717, 11.801, 16.64], [-5.714, 7.842, 16.682], [-5.788, 11.8, 16.64], [-8.5, 7.845, 15.796], [-8.502, 11.772, 16.692], [-4.253, 7.84, 18.75], [-4.253, 11.792, 18.75], [-7.085, 7.84, 18.75], [-7.085, 11.792, 18.75], [-9.917, 7.84, 18.75], [-9.917, 11.792, 18.75], [-2.837, 9.816, 18.75], [-2.837, 5.864, 18.75], [-5.669, 9.816, 18.75], [-5.669, 5.864, 18.75], [-8.501, 9.816, 18.75], [-8.501, 5.864, 18.75], [-4.253, 9.816, 20.805], [-4.253, 5.864, 20.805], [-7.085, 9.816, 20.805], [-7.085, 5.864, 20.805], [-9.917, 9.816, 20.805], [-9.917, 5.864, 20.805], [-2.837, 7.84, 20.805], [-2.837, 11.792, 20.805], [-5.669, 7.84, 20.805], [-5.669, 11.792, 20.805], [-8.501, 7.84, 20.805], [-8.501, 11.792, 20.805]]}, "structure_relaxed_by_DFT": {"cell_angstrom": [[0.0, 7.903, 0.0], [-8.495, 0.0, 0.0], [0.0, 0.0, 26.305]], "elements": ["Mo", "Mo", "Mo", "Mo", "Mo", "Mo", "Mo", "Mo", "N", "N", "N", "N", "Mo", "Mo", "Mo", "Mo", "Mo", "Mo", "Mo", "Mo", "N", "N", "N", "N", "Mo", "Mo", "Mo", "Mo", "Mo", "Mo", "Mo", "Mo", "N", "N", "N", "N", "Mo", "Mo", "Mo", "Mo", "Mo", "Mo", "Mo", "Mo", "N", "N", "N", "N", "Zn", "Zn", "Zn", "Zn", "Zn", "Zn", "Cu", "Cu", "Cu", "Cu", "Cu", "Cu", "Zn", "Zn", "Zn", "Zn", "Zn", "Zn", "Cu", "Cu", "Cu", "Cu", "Cu", "Cu", "Zn", "Zn", "Zn", "Zn", "Zn", "Zn", "Cu", "Cu", "Cu", "Cu", "Cu", "Cu", "Zn", "Zn", "Zn", "Zn", "Zn", "Zn", "Cu", "Cu", "Cu", "Cu", "Cu", "Cu"], "positions_angstrom": [[-2.122, 0.014, 5.732], [-6.37, 0.014, 5.732], [-2.123, 4.14, 5.71], [-6.371, 4.14, 5.71], [-4.248, 1.969, 5.732], [-8.495, 1.969, 5.732], [-4.247, 5.746, 5.711], [-8.494, 5.746, 5.711], [-2.124, 2.104, 5.5], [-6.372, 2.104, 5.5], [-4.247, 7.781, 5.5], [-8.495, 7.781, 5.5], [-4.248, 3.841, 7.729], [0.0, 3.841, 7.729], [-4.248, 0.11, 7.729], [0.0, 0.11, 7.729], [-2.124, 6.038, 7.729], [-6.372, 6.038, 7.729], [-2.124, 1.866, 7.729], [-6.372, 1.866, 7.729], [-4.248, 5.928, 7.729], [0.0, 5.928, 7.729], [-2.124, 3.952, 7.729], [-6.372, 3.952, 7.729], [-2.145, 7.733, 9.901], [-6.35, 7.733, 9.901], [-2.132, 4.038, 9.928], [-6.362, 4.037, 9.928], [-4.247, 2.12, 9.926], [0.001, 2.153, 9.871], [-4.247, 5.814, 9.941], [0.001, 5.851, 9.915], [-2.12, 1.931, 9.874], [-6.373, 1.931, 9.875], [-4.247, 0.016, 9.917], [0.0, 0.049, 9.855], [-4.246, 3.84, 11.976], [-8.494, 3.82, 11.96], [-4.247, 0.239, 12.088], [-8.496, 0.04, 11.894], [-2.147, 6.037, 11.964], [-6.348, 6.035, 11.964], [-2.064, 1.895, 11.958], [-6.428, 1.895, 11.96], [-4.248, 6.007, 11.97], [-0.0, 5.879, 12.001], [-2.134, 3.962, 11.979], [-6.358, 3.96, 11.981], [-4.253, 7.714, 14.695], [-4.255, 11.948, 14.655], [-6.734, 7.914, 13.925], [-7.142, 11.701, 14.447], [-10.261, 7.92, 13.93], [-9.867, 11.693, 14.44], [-3.036, 9.876, 14.413], [-2.65, 5.84, 14.676], [-5.494, 9.876, 14.441], [-5.856, 5.84, 14.678], [-8.493, 9.718, 13.897], [-8.503, 5.937, 14.166], [-4.25, 9.828, 16.626], [-4.254, 5.862, 16.621], [-7.166, 9.768, 16.442], [-7.204, 5.93, 16.641], [-9.843, 9.765, 16.426], [-9.796, 5.934, 16.638], [-2.757, 7.845, 16.604], [-2.73, 11.797, 16.592], [-5.752, 7.848, 16.601], [-5.775, 11.794, 16.593], [-8.496, 7.845, 15.762], [-8.505, 11.779, 16.664], [-4.254, 7.845, 18.692], [-4.254, 11.797, 18.692], [-7.086, 7.845, 18.692], [-7.086, 11.797, 18.692], [-9.917, 7.845, 18.692], [-9.917, 11.797, 18.692], [-2.838, 9.821, 18.692], [-2.838, 5.869, 18.692], [-5.67, 9.821, 18.692], [-5.67, 5.869, 18.692], [-8.501, 9.821, 18.692], [-8.501, 5.869, 18.692], [-4.254, 9.821, 20.747], [-4.254, 5.869, 20.747], [-7.086, 9.821, 20.747], [-7.086, 5.869, 20.747], [-9.917, 9.821, 20.747], [-9.917, 5.869, 20.747], [-2.838, 7.845, 20.747], [-2.838, 11.797, 20.747], [-5.67, 7.845, 20.747], [-5.67, 11.797, 20.747], [-8.501, 7.845, 20.747], [-8.501, 11.797, 20.747]]}, "run_times": ["search of a film's placings with PET-MAD (96 atoms): 62 s on 16 vCPUs (AMD EPYC).", "r²SCAN+rVV10 relaxation of a slab, 5 runs (48 to 96 atoms): 25 to 541 s each on 16 vCPUs (AMD EPYC, Intel Xeon)."]}